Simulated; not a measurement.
{"formula": "Na2PdAuIn4", "space_group": "Amm2", "property": "Bader charges", "method": {"name": "r²SCAN, with Bader's analysis of the density", "program": "our DFT code", "known_error": "In our tests on over 100 crystals, our DFT code's and VASP's mean charges of an element differed by 0.01 e in the median, and by about 0.3 e at most, in perchlorates, where our DFT code's match a calculation with all the electrons."}, "notes": ["A Bader charge is not an oxidation state: in a salt it's usually smaller, and in an alloy it also counts how the atoms share the space.", "Our own script averages the atoms' charges, and gives any maximum of the density on a bond between two like atoms of a non-metal or metalloid to those atoms.", "Electrons between the atoms, as in an electride, count as an atom's unless the density has a maximum there.", "The values leave out spin–orbit coupling."], "values": {"mean_charges_e": {"Na": 0.81, "Pd": -0.98, "Au": -1.17, "In": 0.13}, "mean_basin_volumes_Å3": {"Na": 9.4, "Pd": 25.6, "Au": 29.4, "In": 26.7}}, "structure": {"cell": {"a": 8.018, "b": 4.395, "c": 10.25}, "sites": [["Na", "2a", 0, 0, 0], ["Na", "2b", 0.5, 0, 0.1328], ["Pd", "2a", 0, 0, 0.2839], ["Au", "2b", 0.5, 0, 0.8468], ["In", "4c", 0.1911, 0, 0.7078], ["In", "4c", 0.2965, 0, 0.4217]], "relaxed_in": "r²SCAN", "starting_structure": "a calculated one from the Open Quantum Materials Database"}, "ground_state": {"method": "r²SCAN", "program": "our DFT code", "energy_above_hull_meV_per_atom": 3, "magnetic_order": "none"}, "run_times": {"this_property": ["Our DFT code, r²SCAN single point with Bader charges (8 atoms, 480 k-points): 52 s on 4 vCPUs (Intel Xeon)."]}}